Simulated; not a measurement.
{"formula": "CsRhF6", "space_group": "R-3", "property": "relaxed structure and formation energy", "method": {"name": "r²SCAN", "program": "dft", "known_error": "On oxides and halides in our tests, it missed measured formation enthalpies by 0.07 eV per atom and volumes by 1% on average. Its competing phases and elements may have used any of our builds. Put on one zero, their energies agreed within 0.13 meV per atom in nine of ten, but about one magnetic run in fifty ended in another state."}, "notes": ["A learned potential took the relaxation's first steps, and DFT finished it. No distortion of lower symmetry was looked for, except any that an order of spins or orbitals brings, so the crystal may be unstable against one.", "The hull is built from a list of measured and predicted phases of these elements, in the same method. Most of those were relaxed by a learned potential and then loosely by DFT, which in a few left the potential's cell as it was.", "In our tests the cohesive energies of 22 transition metals missed by 0.4 eV per atom on average, and a compound carries its elements' errors in proportion.", "The formation energy is relative to bcc Cs, fcc Rh and F₂ molecules.", "Our list of phases has no other structure of this formula, so none was compared.", "Its gap is called direct or indirect in the zone of the magnetic cell, which is twice as large as the crystal's primitive cell and folds its bands.", "The calculation leaves out spin–orbit coupling, which is strong on Rh, and can change or remove the moments, and with them the order and any gap.", "r²SCAN can choose the wrong magnetic order, or give one to a crystal that really has none."], "caution": "Some of these results are doubtful; see the notes after them.", "structure": {"cell": {"a": 7.808, "c": 7.922}, "sites": [["Cs", "3a", 0, 0, 0], ["Rh", "3b", 0, 0, 0.5], ["F", "18f", 0.0466, 0.2144, 0.6364]], "relaxed_in": "r²SCAN", "before_relaxation": {"source": "a guess, made by putting other elements into another crystal's structure, and relaxing or resizing it with learned potentials", "space_group": "R-3", "cell": {"a": 7.759, "c": 7.705}, "sites": [["Cs", "3a", 0, 0, 0], ["Rh", "3b", 0, 0, 0.5], ["F", "18f", 0.0362, 0.2124, 0.6412]]}}, "values": {"formation_energy_eV_per_atom": -2.087, "energy_above_hull_meV_per_atom": 0, "cohesive_energy_eV_per_atom": 3.51, "band_gap_eV": 0.35, "gap_is_direct": false, "least_direct_gap_eV": 0.41, "density_g_per_cm3": 4.17, "volume_Å3_per_atom": 17.43, "magnetic_order": "antiferromagnetic", "kind_of_order_is_decided_in_this_method": true, "net_moment_μB_per_formula_unit": 0.0, "dimensions_of_bonding": 3, "is_polar": false, "nearest_neighbours_Å": {"Rh–F": 1.87, "Cs–F": 3.1}, "neighbours": {"Cs": "12 F (6 at 3.10 and 6 at 3.26 Å) [distorted CsF₁₂ cuboctahedron]", "Rh": "6 F at 1.87 Å [RhF₆ octahedron]", "F": "1 Rh at 1.87 Å and 2 Cs at 3.10 and 3.26 Å"}, "shortest_distances_of_other_pairs_Å": {"Cs–Rh": 3.96}, "lowest_mixture_of_other_formulas": [{"formula": "Cs2RhF6", "space_group": "P-3m1", "share_of_atoms": 0.562, "formation_energy_eV_per_atom": -2.474, "structure_is_from": "the Materials Project"}, {"formula": "RhF6", "space_group": "Pnma", "share_of_atoms": 0.438, "formation_energy_eV_per_atom": -1.424, "structure_is_from": "the Materials Project"}], "energy_above_that_mixture_meV_per_atom": -72}, "notes_on_the_results": {"notes": ["The relaxed crystal is itself among the listed phases, one built by analogy with a form of KRhF₆.", "The pattern of the opposed spins is in doubt, since the order that was lowest in rougher runs seems to lack a change of structure by which the ground state gained.", "In its magnetic order, a distortion strains the crystal by up to 1.4% and shifts atoms by up to 0.05 Å, which is averaged out in the structure that is given.", "Without a U, the gap in r²SCAN of a compound with moments on an open d shell can be several times too narrow."]}, "run_times": {"relaxation_and_ground_state": ["The learned potential PET-MAD, first guess at the structure, which DFT may not use (8 atoms): 14 s on 4 vCPUs (AMD EPYC).", "r²SCAN single point, 7 runs: from 7 s (8 atoms, 81 k-points, spin-polarised) to 15 s (8 atoms, 196 k-points, spin-polarised, light settings) on 4 vCPUs, summing to 72 s.", "r²SCAN single point, 8 runs (spin-polarised): from 8 s (8 atoms, 432 k-points) to 23 s (16 atoms, 216 k-points) on 16 vCPUs (AMD EPYC), summing to 1.7 min.", "r²SCAN relaxation, 2 runs (spin-polarised): 9 s (8 atoms, 160 k-points, 7 steps) and 1.9 min (16 atoms, 216 k-points, 14 steps) on 16 vCPUs (AMD EPYC).", "r²SCAN single point with band energies, 2 runs (16 atoms, 216 k-points, spin-polarised): 30 s (bands at 66 k-points) and 47 s (bands at 234 k-points) on 16 vCPUs (AMD EPYC).", "Together these used 87 vCPU-minutes."]}}